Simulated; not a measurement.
{"material": "amorphous Co₄₂Fe₃₉B₁₀P₉", "nominal_atomic_percent": {"B": 10.0, "Co": 42.0, "Fe": 39.0, "P": 9.0}, "how_its_cells_were_made": "The learned potential PET-OMat-S 1.0 cooled 4 melts of about 100 atoms (starting temperature 2600 to 2900 K) at 71 to 79 K/ps, with its pressure corrected to DFT's, to 45% of their starting temperature, and then to 300 K in a few ps. VASP, in r²SCAN at one k-point, with collinear spin from a ferromagnetic start, then relaxed each glass's atoms and volume at 0 K. So fast a quench leaves more disorder than a real glass has, and the composition may really crystallise or unmix.", "cell": "Number 1 of 4. One cell's values scatter about the glass's.", "atoms_in_the_cell": {"B": 10, "Co": 41, "Fe": 38, "P": 9}, "structure": {"method": "A learned potential's quench, relaxed in r²SCAN by VASP.", "cubic_cell_side_angstrom": 10.196, "positions_angstrom": {"B": [[4.65, 7.15, 1.34], [9.22, 0.77, 2.56], [2.13, 5.98, 7.61], [3.42, 4.56, 9.71], [4.2, 10.12, 3.84], [9.97, 3.88, 9.71], [0.8, 0.83, 10.01], [1.43, 8.79, 6.86], [8.19, 8.34, 0.75], [0.4, 3.93, 5.19]], "Co": [[8.85, 7.28, 5.1], [2.57, 6.81, 0.92], [7.55, 1.66, 1.46], [0.49, 9.54, 8.63], [2.11, 7.87, 8.91], [7.93, 3.99, 0.19], [4.73, 1.25, 8.08], [9.17, 5.05, 6.19], [1.98, 5.22, 5.68], [3.12, 8.26, 2.92], [2.45, 1.23, 3.86], [7.26, 8.89, 6.19], [2.06, 5.9, 3.14], [3.57, 3.71, 3.78], [0.67, 0.32, 5.79], [4.76, 5.6, 5.57], [5.14, 7.92, 4.56], [4.22, 6.7, 9.33], [7.68, 10.1, 9.98], [0.03, 1.75, 4.03], [4.06, 2.71, 0.06], [10.13, 5.69, 3.99], [3.86, 8.75, 0.46], [1.56, 5.36, 9.39], [2.6, 0.25, 7.27], [9.05, 7.63, 2.53], [9.31, 1.86, 9.96], [1.24, 3.61, 3.28], [8.87, 9.87, 4.45], [9.55, 8.87, 6.64], [2.79, 4.56, 1.37], [6.41, 9.75, 8.18], [0.81, 9.65, 3.23], [0.74, 1.73, 8.05], [1.48, 2.95, 10.14], [2.75, 0.7, 9.62], [6.7, 4.05, 2.56], [0.94, 1.38, 1.74], [5.8, 3.41, 4.69], [7.53, 9.63, 2.23], [9.63, 9.79, 0.94]], "Fe": [[2.73, 9.41, 5.12], [4.88, 9.56, 6.29], [3.92, 5.11, 7.79], [8.32, 8.2, 8.7], [8.72, 3.84, 4.11], [5.31, 9.02, 2.37], [8.71, 0.59, 7.77], [4.54, 5.8, 2.98], [0.19, 5.3, 1.23], [5.6, 3.34, 7.32], [9.22, 5.6, 8.82], [4.21, 9.11, 8.52], [7.67, 1.8, 3.83], [6.81, 1.97, 9.09], [5.65, 7.32, 7.32], [6.94, 5.74, 4.6], [3.39, 0.38, 1.86], [2.97, 2.82, 8.07], [9.41, 2.36, 6.08], [7.93, 6.33, 0.46], [6.15, 7.97, 10.12], [5.17, 1.74, 2.86], [6.56, 6.88, 2.32], [1.82, 2.5, 5.78], [6.62, 5.45, 8.64], [6.21, 0.08, 4.39], [5.3, 5.22, 0.64], [5.39, 0.46, 0.3], [9.42, 3.07, 1.92], [0.4, 6.89, 7.27], [0.02, 7.46, 10.19], [0.72, 4.12, 7.53], [4.29, 1.52, 5.49], [0.99, 7.76, 4.86], [1.65, 9.23, 0.8], [3.14, 7.54, 6.75], [6.82, 1.32, 6.43], [8.51, 3.27, 8.13]], "P": [[7.98, 6.72, 7.03], [3.22, 6.87, 4.66], [3.76, 3.7, 5.99], [0.97, 7.57, 2.31], [8.44, 5.41, 2.49], [7.48, 3.63, 6.06], [6.0, 2.99, 0.81], [7.29, 8.26, 3.96], [2.84, 2.53, 1.96]]}}, "density": {"method": "The volume that VASP's r²SCAN gave after the learned potential's quench.", "known_error": "Against 31 measured amorphous metals it was 3% high on average, and its root-mean-square error in a change was 9%.", "g_per_cm3": 7.72}}